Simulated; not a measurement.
{"property": "capture of carriers at a defect's level", "host": "orthorhombic Si₂N₂O", "formula": "Si2N2O", "space_group": "Cmc2_1", "defect": "Ge on a site of Si", "symbol": "Ge_Si", "level": "(0/-1)", "series": ["Capture at the levels of Ge_Si in orthorhombic Si₂N₂O", "Capture at the (0/-1) level of Ge_Si in orthorhombic Si₂N₂O, alone and with a neighbouring defect", "Capture at the (0/-1) level of defects on a site of Si in orthorhombic Si₂N₂O", "Capture at the (0/-1) level of Ge on a cation's site, in several hosts"], "method": "Every value is calculated by DFT, and not measured, in our plane-wave PAW DFT code. Each is under its method's name: the screened hybrid HSE06; DD-r²SCAN, which is r²SCAN with a share of 1/ε∞ = 0.311 of unscreened exact exchange; the middle-range hybrid HISS; or plain r²SCAN, whose gap is too narrow. The cell has 160 sites, on r²SCAN's lattice, with one mean-value k-point and smooth cutoffs centred on 510 eV (HSE06 and HISS) and 540 eV (DD-r²SCAN and r²SCAN). Each charge's start came from a search of many sites, shapes and spins in r²SCAN and HSE06. HSE06 relaxed those starts. To find two states that a downhill path joins, one charge's structure is then given the other charge and relaxed. Each method relaxed both states at those spins, and followed each along the line through the minima, with closed shells kept unpolarised. Lower electronic states were searched for at both minima's structures, and not at the other points. The points take a looser SCF tolerance than the default, which moved a test's energy by under 0.2 meV. Where the carrier leaves its orbital on the defect, the difference of the two curves is extended as a straight line. Levels have Kumagai and Oba's correction (Phys. Rev. B 89, 195205), and count from that method's own band edges. The ions beyond the cell are added, as a second vibration that a point charge displaces, to the relaxation energies, Huang–Rhys factors, light, barriers and cross-sections. Cross-sections follow Alkauskas, Yan and Van de Walle (Phys. Rev. B 90, 075202), on each method's anharmonic curves. All take HSE06's electron–phonon coupling with the bands within 26 meV of the edge, uncorrected for the cell's charge, and a point charge's Sommerfeld factor at HSE06's harmonic mean mass. That analysis is by our own code. There is no spin–orbit coupling, dispersion term, vibrational entropy or narrowing of the gap by vibrations.", "lab_check": {"result": "This kind missed most of the marks that were set before it was compared with measurements. Only its levels passed. The figures are HSE06's, mostly for Si, Ge and GaN, and no gate oxide or silicon nitride was checked.", "levels": "Passed in HSE06 and DD-r²SCAN, and missed in the other two. 55 of 57 were found, and missed by 0.13 eV on average (10% of the gap), and by up to 0.67. DD-r²SCAN's missed by 0.13, HISS's by 0.18 and r²SCAN's by 0.28. Differences within a host missed by 0.14 eV, which is 90% of their mean size, though those over 0.2 eV had the right sign in 93% of pairs. The only three in oxides (Ga₂O₃ and ZnO) were all about 0.4 eV too shallow (34 to 71% of their depth). HSE06's gaps of GaN and AlN are 8% too narrow, and the other hybrids' 5 to 16% too wide. Oxides' gaps may be further off.", "relaxation_energies": "Missed. 20 were too large by 0.17 eV on average (53% of the measured mean), as an offset and not a factor, and the other hybrids' were larger still. In GaN about 0.07 eV of that comes from how the measured ones are defined. Changes within a host were good to 28%, and those over 0.1 eV had the right sign in 96% of pairs. Ten phonon energies were 37% too low, largely as they leave out the ions beyond the cell.", "light": "Missed. All 16 energies were too low, by 0.45 eV on average (17%; DD-r²SCAN's missed by 12% and HISS's by 11%) and by up to 1.3 in ZnO, though changes over 0.2 eV within a host all had the right sign. Ten widths in GaN were within 11% on average, but their order was unreliable.", "cross_sections": "Missed badly. 30 of 44 got a value. The 16 that release under three times their relaxation energy were off by a median factor of 10, and by up to 10⁵. The other 14 were off by a median factor of about 6,000, and by up to 10¹⁰ or more, nearly all too low, as were all 7 at attractive centres.", "barriers": "Missed. The cross-sections' own had a value for only 11, which missed by 0.02 eV on average, or as much as their size. Of the 16 classical barriers on the curves, 8 were under 0.1 eV, and the rest were 0.12 to 2.3 eV. So a high barrier or a small cross-section here doesn't show that the real capture is slow."}, "known_error": "A random sample, of 69 levels of 25 defects, was repeated in HSE06 in a cell about twice as large, at one k-point. In gaps over 2 eV the levels moved by 0.3% of the gap on average, the relaxation energies by 1.5% of their mean and the barriers by 5% of theirs. In narrower gaps those were 1.3%, 7% and 27%, the last mostly in a few cases. Cross-sections typically moved under twofold, but at worst by over 10⁵ (in Ge). By the later, fuller set of those repeats, about one in nine distances between the minima, and one in seven Huang–Rhys factors, moved by 10% or more. Searching 26 crossings in all coordinates changed their barriers by about 20% of their mean, and lowered 5 by over 0.1 eV. In a small cell, VASP's HSE06 repeated 172 sums of the two relaxation energies to 0.3% of their mean in the wider gaps, and to 0.5% in the narrower. In one more it ended in another electronic state, and was 55% higher. A barrier that rests on an extended curve is rough. Searching 47 defects again, with three times the random moves, found a state that was over 0.1 eV lower at 5 of their 154 stable charges (3%), all in oxides.", "definitions": "Q is the mass-weighted distance along the straight line from the higher charge's minimum (x = 0) to the lower's (x = 1). A charge's relaxation energy is its energy at the other's structure above its own minimum. Its phonon energy is from the cell's curvature along Q about that minimum, and its Huang–Rhys factor counts the phonons in its relaxation. A barrier on the curves is the least classical energy at which the two states meet, with the carrier at its band's edge. Tunnelling or a crossing off the line can make a real activation energy far lower, and a repulsive centre's field adds to it. Marcus's is (released − λ)²/4λ, for the mean relaxation energy λ, where the two are within twofold. A capture is inverted if it releases more than the final charge's relaxation energy. Light's energies are vertical ones, between the level and that band's edge. They're given where they lie in the gap and both charges keep the carrier on the defect, and don't show that it glows. A width is at half height, for a Gaussian. It takes one vibration along the line for all those in the cell, and so is narrower than they would give wherever soft and stiff ones both take part. A cross-section is for direct capture by many phonons alone, into one final structure, and is the coefficient over √(3kT/m), with the density-of-states mass. It leaves out capture through excited or hydrogen-like states, other vibrations, Auger capture and light, so a real one can be far larger. The carrier is taken to be in its band, though many oxides trap holes by themselves. A host's atom between the sites, with an empty site beside it, has sometimes just swung aside by about 1 Å, with its bonds whole. A small v is a vacancy.", "notes_with_values_in_HSE06_unless_they_name_another_method": ["Some of these results are doubtful; see the notes after them."], "band_gap_eV": {"HSE06": 6.6, "DD-r²SCAN": 8.05, "HISS": 7.43, "r²SCAN": 5.63}, "level_above_valence_band_eV": {"HSE06": 6.01, "DD-r²SCAN": 6.99, "HISS": 6.77, "r²SCAN": 5.21}, "distance_between_the_minima_u½Å": {"HSE06": 3.82, "DD-r²SCAN": 3.83, "HISS": 3.82, "r²SCAN": 3.82}, "longest_move_of_an_atom_Å": {"HSE06": 0.58, "DD-r²SCAN": 0.58, "HISS": 0.59, "r²SCAN": 0.58}, "part_of_each_relaxation_energy_from_ions_beyond_the_cell_eV": 0.24, "states": [{"charge": 0, "net_spin_μB": 0, "structure_in_HSE06": "One Ge lies on a 4-fold site of Si, with 1 O at 1.74 Å and 3 N at 1.80 to 1.81 Å.", "relaxation_energy_eV": {"HSE06": 2.29, "DD-r²SCAN": 2.45, "HISS": 2.49, "r²SCAN": 2.21}, "phonon_energy_meV": {"HSE06": 35, "DD-r²SCAN": 36, "HISS": 36, "r²SCAN": 34}, "Huang_Rhys_factor": {"HSE06": 61.0, "DD-r²SCAN": 63.0, "HISS": 64.0, "r²SCAN": 59.0}}, {"charge": -1, "net_spin_μB": 1, "structure_in_HSE06": "One Ge lies on a 4-fold site of Si, with 1 O at 1.89 Å and 3 N at 1.89 to 1.96 Å.", "relaxation_is_a_rough_one_from_an_extended_curve_in": "HSE06, DD-r²SCAN, HISS and r²SCAN", "relaxation_energy_eV": {"HSE06": 1.98, "DD-r²SCAN": 2.28, "HISS": 2.26, "r²SCAN": 1.83}, "phonon_energy_meV": {"HSE06": 37, "DD-r²SCAN": 39, "HISS": 39, "r²SCAN": 37}, "Huang_Rhys_factor": {"HSE06": 48.0, "DD-r²SCAN": 54.0, "HISS": 53.0, "r²SCAN": 45.0}}], "electron_capture": {"reaction": "Ge_Si(0) + e⁻ → Ge_Si(-1)", "centre": "neutral", "energy_released_eV": {"HSE06": 0.58, "DD-r²SCAN": 1.05, "HISS": 0.66, "r²SCAN": 0.42}, "barrier_rests_on_an_extended_curve_in": "HSE06, DD-r²SCAN, HISS and r²SCAN", "Marcus's_barrier_eV": {"HSE06": 0.28, "DD-r²SCAN": 0.18, "HISS": 0.31, "r²SCAN": 0.32}, "absorbed_light_that_frees_the_carrier_eV": {"HSE06": 2.87, "DD-r²SCAN": 3.51, "HISS": 3.14, "r²SCAN": 2.63}, "direct_multiphonon_cross_section_at_300_K_cm²": {"HSE06": 3.6e-18, "DD-r²SCAN": 1.8e-16, "HISS": 9.2e-19, "r²SCAN": 5.8e-19}, "its_range_among_the_hybrids_in_decades": 2.3, "in_HSE06": {"coupling_eV_per_u½Å": 0.097, "coupling_taken_at": "Ge_Si(-1)", "Sommerfeld_factor_at_300_K": 1.0, "coefficient_at_300_K_cm³_per_s": 6.3e-11, "cross_section_cm²": {"150 K": 1.1e-20, "450 K": 4.7e-17}, "its_activation_energy_near_300_K_eV": 0.19}}, "hole_capture": {"reaction": "Ge_Si(-1) + h⁺ → Ge_Si(0)", "centre": "attractive", "energy_released_eV": {"HSE06": 6.01, "DD-r²SCAN": 6.99, "HISS": 6.77, "r²SCAN": 5.21}, "barrier_on_the_curves_eV": {"HSE06": "over 2.5", "DD-r²SCAN": "over 2.5", "HISS": "over 2.5"}, "Marcus's_barrier_eV": {"HSE06": 1.76, "DD-r²SCAN": 2.26, "HISS": 2.04, "r²SCAN": 1.25}, "emitted_light_eV": {"HSE06": 3.72, "DD-r²SCAN": 4.54, "HISS": 4.29, "r²SCAN": 3.0}, "its_width_at_0_K_eV": {"HSE06": 0.72, "DD-r²SCAN": 0.75, "HISS": 0.76, "r²SCAN": 0.7}, "doubts_on_the_cross_section": "An attractive centre often captures much faster through its hydrogen-like states.", "direct_multiphonon_cross_section_at_300_K_cm²": {"HSE06": "under 1e-24", "DD-r²SCAN": "under 1e-24", "HISS": "under 1e-24", "r²SCAN": "under 1e-24"}, "in_HSE06": {"coupling_eV_per_u½Å": 0.064, "coupling_taken_at": "Ge_Si(-1)", "Sommerfeld_factor_at_300_K": 41.0}}, "agreement_between_methods": {"the_level_lies": {"in the gap's upper half": "HSE06, DD-r²SCAN, HISS and r²SCAN"}, "the_lower_barrier_on_the_curves_is": {"the electron's": "HSE06, DD-r²SCAN, HISS and r²SCAN"}, "the_electron's_capture_is": {"not inverted": "HSE06, DD-r²SCAN, HISS and r²SCAN"}, "the_hole's_capture_is": {"inverted": "HSE06, DD-r²SCAN, HISS and r²SCAN"}, "range_of_λ_among_the_hybrids_as_percent_of_its_mean": 10}, "atoms_in_HSE06": {"orbital_that_takes_the_carrier": "By Löwdin's projections at x = 0.4 and one k-point, which can make like atoms differ, it has 42% on Ge1 (mostly s), 12% on N1 (mostly p) and 11% on O1 (mostly p), and 4% on the half of the atoms that is furthest from the defect.", "bonds_and_near_distances_that_change_most_Å_from_0_to_-1": ["O1–Ge1 1.741 → 1.894", "N1–Ge1 1.803 → 1.956", "N3–Ge1 1.815 → 1.927", "N2–Ge1 1.805 → 1.895", "N1–Si2 1.714 → 1.663", "Si1–N1 1.718 → 1.668"], "columns": "atom | place at x = 0, in Å from the defect's middle | move to x = 1, in Å | moments at x = 0 and 1, in μB | Bader charges likewise", "nearest_atoms": ["Ge1 | 0.00 0.00 0.00 | 0.23 0.10 -0.08 | 0.00 0.40 | 2.36 1.78", "O1 | 1.66 0.42 0.32 | 0.18 -0.03 0.56 | 0.00 0.17 | -1.52 -1.52", "N1 | -0.37 -0.17 -1.76 | -0.20 -0.09 -0.07 | 0.00 0.16 | -2.15 -2.20", "N2 | -1.00 1.27 0.79 | 0.00 -0.02 -0.01 | 0.00 0.04 | -2.16 -2.20", "N3 | -0.36 -1.59 0.79 | 0.04 0.04 -0.03 | 0.00 0.02 | -2.17 -2.21", "Si1 | 0.00 -1.69 -2.45 | -0.06 0.00 -0.03 | 0.00 0.02 | 3.24 3.24", "Si2 | -1.31 1.09 -2.45 | -0.05 -0.03 -0.02 | 0.00 0.03 | 3.24 3.24"]}, "curves_in_HSE06": {"columns": "x | Q in u½Å | the cell's energy in eV above its own minimum, of Ge_Si(0) | of Ge_Si(-1). Brackets mark a point that the curve leaves out, as one charge's electrons are changing their state there or before it, and a dash one that wasn't obtained.", "points": ["-1.05 | -4.02 | 2.627 | (3.718)", "-0.79 | -3.02 | 1.419 | (2.534)", "-0.53 | -2.02 | 0.612 | (1.742)", "-0.26 | -0.99 | 0.144 | (1.278)", "0.00 | 0.00 | 0.000 | (1.097)", "0.20 | 0.76 | 0.083 | (0.989)", "0.40 | 1.53 | 0.332 | 0.698", "0.60 | 2.29 | 0.744 | 0.350", "0.80 | 3.05 | 1.319 | 0.093", "1.00 | 3.82 | 2.050 | 0.000", "1.25 | 4.76 | 3.147 | 0.153", "1.49 | 5.68 | 4.390 | 0.599", "1.75 | 6.67 | 5.865 | 1.385", "2.03 | 7.77 | 7.577 | 2.564"]}, "host_crystal": {"primitive_cell_Å": ["0.0000 0.0000 4.8559", "4.4423 2.7505 0.0000", "-4.4423 2.7505 0.0000"], "supercell_matrix": [[-2, 2, 1], [-2, -2, -1], [0, -2, 1]], "nearest_image_Å": 13.5, "means_over_directions_in_r²SCAN": {"optical_permittivity": 3.21, "static_permittivity": 5.98, "mean_longitudinal_optical_phonon_meV": 130}, "masses_of_one_band_and_valley_in_HSE06": {"electron": {"density_of_states": 0.46, "harmonic_mean": 0.46}, "hole": {"density_of_states": 2.3, "harmonic_mean": 2.3}}}, "notes_on_the_results": {"notes_with_values_in_HSE06_unless_they_name_another_method": ["Ge_Si(-1) is never the lowest charge (a negative U), by at least 0.52 eV: 0 and -2 are equal at 5.50 eV from the valence band's edge."]}, "run_times": ["HSE06 relaxation and search for lower electronic states in our DFT code, 3 runs (160 atoms): 18 to 19 s each on one H100.", "HSE06 in our DFT code: both charges' relaxations, the points of both curves, and the searches for lower electronic states (160 atoms): 143 s on one H100.", "HSE06 relaxation of the perfect supercell, and band edges in the primitive cell, in our DFT code (160 atoms): 15 s on one H200.", "HSE06 electron–phonon couplings with the band edges in our DFT code (160 atoms): 94 s on one H100.", "DD-r²SCAN in our DFT code: both charges' relaxations, the points of both curves, and the searches for lower electronic states (160 atoms): 199 s on one H100.", "DD-r²SCAN relaxation of the perfect supercell, and band edges in the primitive cell, in our DFT code (160 atoms): 26 s on one H200.", "HISS in our DFT code: both charges' relaxations, the points of both curves, and the searches for lower electronic states (160 atoms): 233 s on one H100.", "HISS relaxation of the perfect supercell, and band edges in the primitive cell, in our DFT code (160 atoms): 36 s on one H200.", "r²SCAN in our DFT code: both charges' relaxations, the points of both curves, and the searches for lower electronic states (160 atoms): 674 s on 32 vCPUs (AMD EPYC 9755).", "r²SCAN relaxation of the perfect supercell, and band edges in the primitive cell, in our DFT code (160 atoms): 18 s on 32 vCPUs (AMD EPYC)."]}